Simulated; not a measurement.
{"formula": "Ca[B(OH)4]2", "space_group": "P-1", "property": "effective masses", "method": {"name": "r²SCAN+rVV10 without spin–orbit coupling or phonons, as the bare bands' conductivity masses, averaged over each edge's carriers at 300 K", "program": "The DFT code and BoltzTraP2 26.3.1", "known_error": "We have no test on bands as narrow as its holes', whose masses depend strongly on the functional, and whose real carriers often hop as small polarons, while in our tests the electrons' masses of 12 semiconductors were 8% off HSE06's."}, "notes": ["A carrier's mass is the harmonic mean over directions.", "The distance to the next band is the least at one k-point, among the states within 0.1 eV of the edge.", "Values are capped at 50 mₑ. A heavier mass is only rough, and the interpolation's noise can make it far too light.", "Coordinates of k are in the reciprocal axes of the conventional cell.", "The remaining notes are on the crystal's structure and ground state.", "The gap in r²SCAN+rVV10 is typically 20 to 30% too narrow, by our tests."], "values": {"electron_mass_mₑ": 0.54, "electron_masses_by_direction_mₑ": {"at 14° from [1−1−1]": 0.51, "at 5° from [11−1]": 0.55, "at 16° from [101]": 0.57}, "electron_mass_within_layers_mₑ": 0.56, "electron_density_of_states_mass_mₑ": 0.54, "effective_density_of_conduction_states_at_300_K_per_cm3": 9.8e+18, "conduction_bottom_at": "Γ", "distance_to_the_next_conduction_band_eV": 1.48, "hole_mass_mₑ": 4.1, "hole_masses_by_direction_mₑ": {"at 4° from a": 1.9, "at 14° from c": 5.1, "normal to the ac plane": "over 50"}, "hole_mass_within_layers_mₑ": 3.4, "hole_density_of_states_mass_mₑ": 6.0, "effective_density_of_valence_states_at_300_K_per_cm3": 3.7e+20, "valence_top_at": "zone-boundary point k = (0, 0, 0.5)", "distance_to_the_next_valence_band_eV": 0.5}, "structure": {"cell": {"a": 5.599, "b": 7.79, "c": 7.701, "alpha": 64.79, "beta": 71.62, "gamma": 71.89}, "sites": [["Ca", "2i", 0.1733, 0.2408, 0.3069], ["H", "2i", -0.0681, 0.869, 1.0111], ["H", "2i", 0.1359, 0.7931, 0.2905], ["H", "2i", 0.1235, 0.3789, 0.7049], ["H", "2i", 0.3446, 0.4522, 0.4564], ["H", "2i", 0.195, 0.5909, 0.9647], ["H", "2i", 0.3647, 0.801, 0.578], ["H", "2i", 0.4449, 0.0635, 0.7891], ["H", "2i", 0.4347, 0.821, 0.0519], ["B", "2i", 0.1723, 0.9752, 0.7368], ["B", "2i", 0.3933, 0.4425, 0.7871], ["O", "2i", 0.0071, 0.1477, 0.1138], ["O", "2i", 0.0537, 0.1833, 0.6773], ["O", "2i", 0.1897, 0.4934, 0.6744], ["O", "2i", 0.2297, 0.9193, 0.5655], ["O", "2i", 0.2835, 0.4588, 0.9772], ["O", "2i", 0.4036, 0.9412, 0.8084], ["O", "2i", 0.4304, 0.42, 0.3378], ["O", "2i", 0.467, 0.7582, 0.1858]], "relaxed_in": "r²SCAN+rVV10", "starting_structure": "a calculated one from the Materials Project"}, "ground_state": {"method": "r²SCAN+rVV10", "program": "dft", "energy_above_hull_meV_per_atom": 4, "magnetic_order": "none"}, "notes_on_the_results": {"notes": ["Holes, whose edge lies at the zone-boundary point k = (0, 0, 0.5): 1.89 mₑ at 4° from a, 5.07 at 14° from c and 250 normal to the ac plane, with a harmonic mean of 4.11. Within the layers the mass runs from 1.89 mₑ at 2° from a to 15.8 at 2° from [01−1], with a harmonic mean of 3.38. Their density-of-states mass, with all bands and valleys, is 6.00 mₑ. At the edge's own wavevector, the next band lies 0.82 eV lower. Among the states within 0.1 eV of the edge, that vertical distance falls to about 0.50 eV."]}, "run_times": {"this_property": ["r²SCAN+rVV10 single point with band energies, 5 runs (38 atoms, 36 k-points): from 13 s (bands at 110 k-points) to 22 s (bands at 320 k-points) on 16 vCPUs (AMD EPYC), summing to 92 s.", "BoltzTraP2, band interpolation and Boltzmann transport (38 atoms, 2 bands, 613 irreducible k-points): 7 s on 4 vCPUs (Intel Xeon).", "Together these used 25 vCPU-minutes."]}}